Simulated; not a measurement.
{"formula": "Ag3CoF7", "space_group": "P1", "property": "orbital make-up of the electronic states", "method": {"name": "r²SCAN+U (U = 2.3 eV on Co), with Löwdin's projections of the states", "program": "our DFT code", "known_error": "In our tests on eleven compounds of Cr to Ni, VASP's U, which acts on other orbitals than our DFT code's, gave the d states 1 to 9 points more of the valence edge, in one made the lowest empty state another band's, and moved the d states' centre up by up to 0.4 eV and the anion's p down by up to 0.6 in the five where those were compared, while another choice of orbitals often changes a share by 10 to 60% of itself."}, "notes": ["Our DFT code projects the states on free atoms' orbitals, made orthogonal by Löwdin's method, and our own script averages over energy, so counts and shares are approximate.", "A shell's centre is the mean energy of the middle 80% of its filled states, over all its element's atoms, and its marks are the means around their 10% and 90% points. Its count includes its share of the bonds, so a formally empty shell has one too.", "What a shell has below the lowest energy that is counted, as in the 2s bands of N, O and F, is left out, so its count can be short.", "Energies are from the valence-band top, and states are counted down to −12 eV. A shell may have gaps between its marks, so its centre is a mean and needn't be a level. Weight in a distant band can pull a mark far out, and the centre too.", "The U lowers the filled states of the shell that it acts on and raises the empty ones, so these figures depend on its size.", "The shares of the highest filled and the lowest empty state are means over any states that are degenerate with them. Those within 0.3 eV can differ, since a flatter band nearby can outweigh that state.", "The rest of the states lies in shells that aren't named, such as most elements' outer s, or in no orbital, as between the atoms. Most metals' empty p shells aren't projected on, so their neighbours' counts and shares take in part of that weight.", "The remaining notes are on the crystal's structure and ground state.", "r²SCAN+U can choose the wrong magnetic order, or give one to a crystal that really has none.", "With a U, an order of the d orbitals can distort a crystal far more than it really does."], "caution": "The crystal's structure or ground state is in some doubt; see the notes after the results.", "values": {"filled_shells": {"Ag 4d": {"electrons_per_atom": 9.7, "centre_eV": -1.72, "lower_mark_eV": -4.3, "upper_mark_eV": -0.5}, "Co 3d": {"electrons_per_atom": 6.6, "centre_eV": -5.58, "lower_mark_eV": -7.8, "upper_mark_eV": -2.0}, "F 2p": {"electrons_per_atom": 5.7, "centre_eV": -4.02, "lower_mark_eV": -5.9, "upper_mark_eV": -1.8}}, "shares_within_0.3_eV_of_the_valence_band_top_percent": {"Ag 4d": 71, "F 2p": 24, "Co 3d": 3, "the rest": 2}, "shares_within_0.3_eV_of_the_conduction_band_bottom_percent": {"Ag 4d": 60, "F 2p": 35, "Co 3d": 2, "the rest": 2}, "shares_of_the_highest_filled_state_percent": {"Ag 4d": 69, "F 2p": 27, "Co 3d": 3, "the rest": 2}, "shares_of_the_lowest_empty_state_percent": {"Ag 4d": 60, "F 2p": 34, "Co 3d": 3, "the rest": 3}}, "structure": {"cell": {"a": 5.335, "b": 7.275, "c": 7.763, "alpha": 89.96, "beta": 88.18, "gamma": 89.99}, "sites": [["Ag", "1a", 0, 0, 0], ["Ag", "1a", 0.0037, 0.4957, 0.0077], ["Ag", "1a", 0.0181, 0.4656, 0.4991], ["Ag", "1a", 0.0531, 0.0564, 0.4565], ["Ag", "1a", 0.4746, 0.2493, 0.2701], ["Ag", "1a", 0.5031, 0.753, 0.7446], ["Co", "1a", 0.4959, 0.7432, 0.2571], ["Co", "1a", 0.5186, 0.2465, 0.7549], ["F", "1a", 0.0817, 0.7442, 0.8808], ["F", "1a", 0.2103, 0.564, 0.2297], ["F", "1a", 0.2341, 0.0918, 0.7142], ["F", "1a", 0.2958, 0.9577, 0.1766], ["F", "1a", 0.3434, 0.4614, 0.675], ["F", "1a", 0.3454, 0.792, 0.4719], ["F", "1a", 0.4003, 0.2887, 0.9768], ["F", "1a", 0.599, 0.6906, 0.0336], ["F", "1a", 0.6552, 0.2024, 0.5338], ["F", "1a", 0.6816, 0.5369, 0.3423], ["F", "1a", 0.6984, 0.021, 0.8265], ["F", "1a", 0.7672, 0.9105, 0.2863], ["F", "1a", 0.8133, 0.4071, 0.7856], ["F", "1a", 0.9175, 0.2472, 0.138]], "relaxed_in": "r²SCAN+U (U = 2.3 eV on Co)", "starting_structure": "a calculated one from the Alexandria database"}, "ground_state": {"method": "r²SCAN+U", "program": "our DFT code", "energy_above_hull_meV_per_atom": 12, "magnetic_order": "ferrimagnetic", "kind_of_order_is_decided_in_this_method": false}, "notes_on_the_results": {"notes": ["The remaining notes are on the crystal's structure and ground state.", "The crystal's relaxation began in space group R3m with 11 atoms in the primitive cell, and didn't keep that symmetry.", "The magnetic order is undecided, since the orders that were compared may have ended in different structures or states.", "Against the structure on which the magnetic orders were first compared, the lowest one's relaxation strains the crystal by up to 7.3% and shifts atoms by up to 1.05 Å.", "The electrons with a U may settle in several states, and this is the lowest that a search found in this cell.", "The crystal has moments on Ag, which has no U, and in our tests on such compounds so narrow a gap in r²SCAN+U was typically a seventh of HSE06's.", "Its opposed moments are nearly equal and cancel, but no symmetry relates their sites, so its two spins' bands differ."]}, "run_times": {"this_property": ["Our DFT code, r²SCAN+U single point with density of states (22 atoms, 96 k-points, 616-point k-mesh for the density of states, spin-polarised): 9.6 min on 16 vCPUs (Intel Xeon)."]}}